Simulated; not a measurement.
{"formula": "La2ZnZrO6", "space_group": "R-3", "property": "effective masses", "method": {"name": "r²SCAN without spin–orbit coupling or phonons, as the bare bands' conductivity masses, averaged over each edge's carriers at 300 K", "program": "The DFT code and BoltzTraP2 26.3.1", "known_error": "In our tests against HSE06 with spin–orbit coupling, r²SCAN's mean masses were 8% off for the electrons of 12 semiconductors and 13% off for the holes of nine, which were mostly too light."}, "notes": ["A carrier's mass is the harmonic mean over directions.", "The distance to the next band is the least at one k-point, among the states within 0.1 eV of the edge.", "Coordinates of k are in the reciprocal axes of the conventional cell.", "The remaining notes are on the crystal's structure and ground state.", "The gap in r²SCAN is typically 20 to 30% too narrow, by our tests."], "values": {"electron_mass_mₑ": 2.9, "electron_masses_by_direction_mₑ": {"in the ab plane": 3.5, "along c": 2.3}, "electron_density_of_states_mass_mₑ": 6.0, "effective_density_of_conduction_states_at_300_K_per_cm3": 3.6e+20, "conduction_bottom_at": "zone-boundary point k = (0.5, 0, 0.5)", "distance_to_the_next_conduction_band_eV": 0.12, "hole_mass_mₑ": 1.3, "hole_masses_by_direction_mₑ": {"in the ab plane": 1.3, "along c": 1.5}, "hole_density_of_states_mass_mₑ": 4.0, "effective_density_of_valence_states_at_300_K_per_cm3": 2e+20, "valence_top_at": "zone-boundary point k = (0.5, 0, 0.5)", "distance_to_the_next_valence_band_eV": 0.05}, "structure": {"cell": {"a": 5.782, "c": 13.79}, "sites": [["La", "6c", 0, 0, 0.2462], ["Zn", "3a", 0, 0, 0], ["Zr", "3b", 0, 0, 0.5], ["O", "18f", 0.0015, 0.4097, 0.2493]], "relaxed_in": "r²SCAN", "starting_structure": "a calculated one from the Alexandria database"}, "ground_state": {"method": "r²SCAN", "program": "dft", "energy_above_hull_meV_per_atom": 57, "magnetic_order": "none"}, "run_times": {"this_property": ["r²SCAN single point with band energies (10 atoms, 4×4×4 k-mesh, bands at 74 k-points): 11 s on 4 vCPUs (AMD EPYC).", "r²SCAN single point with band energies, 4 runs (10 atoms, 4×4×4 k-mesh): from 7 s (bands at 267 k-points) to 10 s (bands at 320 k-points) on 16 vCPUs (AMD EPYC), summing to 32 s.", "BoltzTraP2, band interpolation and Boltzmann transport (10 atoms, 6 bands, 578 irreducible k-points): 11 s on 4 vCPUs (Intel Xeon).", "Together these used 10 vCPU-minutes."]}}